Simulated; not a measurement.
{"formula": "AgTaS3", "space_group": "Cmcm", "property": "point defect", "of": {"defect": "interstitial H"}, "method": {"name": "HSE06 supercell at one k-point, with the atoms held where r²SCAN left them after a search in PBEsol, and corrected for its size", "program": "VASP 6.6.1, with our DFT code for the band gap and the permittivities, and pydefect 0.10.1 for the correction", "known_error": "Hydrogen's levels were 0.09 eV from measured ones on average in eight semiconductors; those tests had no host whose gap r²SCAN closes."}, "notes": ["Charges from +1 to −1 were calculated, in a supercell of 50 atoms whose images lie 10.3 Å apart. There, at one mean-value k-point, away from Γ, VASP relaxed twelve defect structures with PBEsol, and then, with r²SCAN, the best at each charge that the defect held. A relaxation stops, often at its first step in the second functional, once it is predicted to gain under 4 meV more in the first or 8 meV in the second, and that gain is counted. One that runs out of steps may have up to 50 meV left. The size correction (after Kumagai and Oba) uses a static permittivity of 12 to 20 by axis, from our DFT code's perturbation theory with r²SCAN. That functional gives this crystal next to no gap, so the permittivity is a rough one, from a coarse k-mesh that avoids the points of high symmetry, and with the response to a field in HSE06.", "A shallow level's depth isn't the hybrid's own, since the model takes its mass and permittivity from the study in r²SCAN.", "The values leave out spin–orbit coupling.", "The remaining notes are on the crystal's structure and ground state.", "A real form can lie above another if it is made at high pressure or temperature. DFT can also misrank two forms, as r²SCAN puts rutile above anatase, and hcp Co above bcc.", "r²SCAN puts Cu's and Ag's filled d levels too high, so such a compound's gap is typically 0.6 to 1.1 eV too narrow, and can close."], "caution": "Some of these results are doubtful; see the notes after them.", "values": {"host_band_gap_eV": 0.39, "stable_charges": [1, 0], "transition_levels": [{"charges": "+1/0", "above_valence_band_eV": 0.36, "below_conduction_band_eV": 0.03, "kind": "shallow donor"}]}, "structure": {"cell": {"a": 3.387, "b": 14.139, "c": 7.781}, "sites": [["Ag", "4a", 0, 0, 0], ["Ta", "4c", 0, 0.2627, 0.25], ["S", "4c", 0, 0.8962, 0.25], ["S", "8f", 0, 0.3266, 0.5707]], "relaxed_in": "r²SCAN", "starting_structure": "a measured one from the Crystallography Open Database"}, "ground_state": {"method": "r²SCAN", "program": "our DFT code", "energy_above_hull_meV_per_atom": 11, "magnetic_order": "none"}, "notes_on_the_results": {"notes": ["VASP then ran HSE06 on two of the defect's structures and on the perfect cell, with the atoms held. Those are the states that were stable in r²SCAN or might become so, and the hybrid hasn't tested any other charge. The valence-band top is the perfect cell's highest level, moved by r²SCAN's step from its k-point to the true top, and the gap of 0.4 eV is HSE06's by our DFT code.", "As the Fermi level rises through the gap, the defect's charge goes from +1 to 0. (+1/0) is shallow: no deeper state of its electron was found, and a hydrogen-like model with a calculated band mass of 0.47 free-electron masses binds it by roughly 0.027 eV. No negative state was found to be stable in the gap.", "Counting from the valence-band top, the study from r²SCAN's energies, in the same gap, has (+1/0) shallow, about 0.027 eV from the conduction-band bottom by a hydrogen-like model.", "At a charge of +1, it has 1 S at 1.35 Å.", "In HSE06 some of the charge is in a band at a charge of 0, so that state is left out.", "These further numbers aren't settled. A state at a charge of 0 isn't counted, since some of the charge is in a band. If it is counted, then by HSE06's own states, at +1 and 0, (+1/0) lies 0.23 eV inside the conduction band. The energy of so spread an electron depends on the cell. At its one k-point, the perfect crystal's lowest empty level lies 0.53 eV above the conduction-band bottom, and the electron gains up to 0.14 eV by exchange with itself.", "Only its likeliest places were calculated, so a lower one may have been missed. With so narrow a gap in r²SCAN the bands are far from parabolic, so the band mass is rough, and so is a shallow level's depth. Only the nearest neighbours are listed, so longer bonds may be left out.", "In r²SCAN the crystal's bands meet or nearly do, so its step to the valence-band top is rough.", "The remaining notes are on the crystal's structure and ground state.", "The crystal lies 11 meV per atom above another structure of this formula, one from our own calculations in space group P-1."]}, "run_times": {"this_property": ["Our DFT code, r²SCAN single point (10 atoms, 60 k-points): 10 s on 4 vCPUs (Intel Xeon).", "Our DFT code, HSE06 single point with band energies, 2 runs (10 atoms, 80 k-points): 31 s (bands at 1 k-point) and 58 s (bands at 6 k-points) on 16 vCPUs (AMD EPYC).", "Our DFT code, HSE06 single point (10 atoms, 80 k-points): 23 s on 16 vCPUs (AMD EPYC).", "Our DFT code, r²SCAN single point with band energies (10 atoms, 108 k-points, bands at 4 k-points): 14 s on 4 vCPUs (Intel Xeon).", "Our DFT code, r²SCAN DFPT permittivity and Born charges with their ground state, stopped by an error (10 atoms, 60 k-points): 3.4 min on 16 vCPUs (Intel Xeon).", "Our DFT code, HSE06 DFPT permittivity and Born charges with their ground state (10 atoms, 60 k-points): 7.6 min on 32 vCPUs (AMD EPYC).", "Our DFT code, r²SCAN DFPT Γ-point phonons with their ground state (10 atoms, 60 k-points): 8.9 min on 16 vCPUs (Intel Xeon).", "pydefect, finite-size charge corrections, 13 runs: 2 to 3 s each on 4 vCPUs, summing to 27 s.", "Its runs, timed or not, include those on the perfect crystal, and the semilocal search for the defect's structures."]}}